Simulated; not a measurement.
{"formula": "V2CoIrGe2", "space_group": "Pm", "property": "spin–orbit splittings at the band edges", "method": {"name": "r²SCAN with spin–orbit coupling", "program": "dft", "known_error": "In our tests on 11 semiconductors with no atom heavier than tellurium, r²SCAN's split-off energies were typically 5% under the measured ones (in Carrier and Wei, arXiv:cond-mat/0403409), while its gaps are usually too narrow, and its spin splittings have had only one test against measurement (Sakano et al., arXiv:1205.3005)."}, "notes": ["The bands, and so the gap, were made self-consistent with spin–orbit coupling, with no atom moved.", "The remaining notes are on the crystal's structure and ground state.", "r²SCAN puts the magnetic metals Cr, Fe and Co too low in energy beside many of their compounds, so one that has been made can seem unstable, most of all where that element is among its competing phases.", "In an intermetallic compound, boride, carbide or silicide of a transition metal, the gap in r²SCAN can be too wide as well as too narrow."], "structure": {"cell": {"a": 6.925, "b": 3.976, "c": 13.237, "beta": 99.64}, "sites": [["V", "1a", 0, 0, 0], ["V", "1a", 0.2393, 0, 0.7494], ["V", "1a", 0.4861, 0, 0.4845], ["V", "1a", 0.7524, 0, 0.2479], ["V", "1b", 0.2333, 0.5, 0.2461], ["V", "1b", 0.4777, 0.5, 0.9928], ["V", "1b", 0.738, 0.5, 0.7444], ["V", "1b", 0.9878, 0.5, 0.4848], ["Co", "1a", 0.0551, 0, 0.1848], ["Co", "1a", 0.2984, 0, 0.9333], ["Co", "1a", 0.8037, 0, 0.4266], ["Co", "1b", 0.2995, 0.5, 0.4252], ["Ir", "1a", 0.5485, 0, 0.6779], ["Ir", "1b", 0.0507, 0.5, 0.6796], ["Ir", "1b", 0.5531, 0.5, 0.1827], ["Ir", "1b", 0.8024, 0.5, 0.9346], ["Ge", "1a", 0.1166, 0, 0.3681], ["Ge", "1a", 0.3531, 0, 0.1172], ["Ge", "1a", 0.6008, 0, 0.8711], ["Ge", "1a", 0.8597, 0, 0.6062], ["Ge", "1b", 0.1239, 0.5, 0.8731], ["Ge", "1b", 0.358, 0.5, 0.6055], ["Ge", "1b", 0.6174, 0.5, 0.3736], ["Ge", "1b", 0.8795, 0.5, 0.1258]], "relaxed_in": "r²SCAN", "starting_structure": "a calculated one from the Open Quantum Materials Database"}, "values": {"r²SCAN_gap_without_the_coupling_eV": 0.63, "r²SCAN_gap_with_the_coupling_eV": 0.58, "valence_top_at": "Γ", "conduction_bottom_at": "Γ", "valence_spin_splitting_meV": 0, "valence_spin_splitting_coefficient_α_eV_Å": "under 0.05", "conduction_spin_splitting_meV": 0, "conduction_spin_splitting_coefficient_α_eV_Å": "under 0.05"}, "ground_state": {"method": "r²SCAN", "program": "dft", "energy_above_hull_meV_per_atom": 26, "magnetic_order": "none"}, "notes_on_the_results": {"notes": ["Without the coupling, neither edge is a threefold level that lies clear of the other bands, so no split-off energy is given.", "Spins at the valence edge: the band's two branches lie within 1 meV of each other. Near Γ they have no splitting that is linear in k, or one with a coefficient under 0.05 eV Å. The fit gives about 0.048, which is too small to be resolved here.", "Spins at the conduction edge: the band's two branches lie within 1 meV of each other. Near Γ they have no splitting that is linear in k, or one with a coefficient under 0.05 eV Å. The fit gives about 0.041, which is too small to be resolved here."]}, "run_times": {"this_property": ["r²SCAN+SOC single point with band energies (24 atoms, 40 k-points, with a search for the band edges over many further k-points): 4.2 min on 16 vCPUs (AMD EPYC)."]}}